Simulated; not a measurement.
{"formula": "Zn3Mn2Ta4O16", "space_group": "P1", "property": "electric field gradients and quadrupole couplings", "method": {"name": "r²SCAN+U (U = 1.7 eV on Mn)", "program": "dft", "known_error": "In our tests on 74 crystals, none a known magnet or with a U, 83 quadrupole couplings lay typically 10% from the measured ones, but small ones can be far off, and in four salts with nearly degenerate d orbitals Fe's Mössbauer splittings were mostly 1.6 to 3 times too large."}, "notes": ["The gradients are for atoms at rest. Vzz is the tensor's principal value of largest size. A coupling is the size of eQVzz/h, for the isotope's tabulated quadrupole moment Q (Stone, IAEA, INDC(NDS)-0833, 2021). A site's number counts its element's sites in the structure's order.", "Spin–orbit coupling is left out, which can move the gradients at and beside Ta. In our tests it moved some heavy elements' by next to nothing, and Bi's in Bi₂Se₃ by over half.", "The gradients are those of the magnetic state, whose order, uneven filling of the orbitals or slight distortion can give a site a gradient or an asymmetry that the structure's symmetry forbids. Where it makes a site's atoms differ, the largest is given. An NQR line leaves out the hyperfine field of that order, which would split it.", "The remaining notes are on the crystal's structure and ground state.", "In our tests on oxides, the gap in r²SCAN with a U missed measured ones by 0.5 eV on average, and was about as often too wide as too narrow.", "r²SCAN+U can choose the wrong magnetic order, or give one to a crystal that really has none."], "caution": "Some of these results are doubtful; see the notes after them.", "structure": {"cell": {"a": 5.135, "b": 5.849, "c": 9.934, "alpha": 75.11, "beta": 89.55, "gamma": 87.63}, "sites": [["Zn", "1a", 0, 0, 0], ["Zn", "1a", 0.0468, 0.4444, 0.1183], ["Zn", "1a", 0.533, 0.1056, 0.1268], ["Mn", "1a", 0.0166, 0.2136, 0.5681], ["Mn", "1a", 0.5069, 0.9152, 0.5715], ["Ta", "1a", 0.0221, 0.8408, 0.3387], ["Ta", "1a", 0.5081, 0.2884, 0.8047], ["Ta", "1a", 0.5277, 0.5176, 0.3281], ["Ta", "1a", 0.9879, 0.6087, 0.8028], ["O", "1a", 0.1046, 0.717, 0.9543], ["O", "1a", 0.184, 0.2836, 0.9191], ["O", "1a", 0.1846, 0.0058, 0.4604], ["O", "1a", 0.2023, 0.5327, 0.4342], ["O", "1a", 0.3193, 0.599, 0.7025], ["O", "1a", 0.3373, 0.8338, 0.2211], ["O", "1a", 0.339, 0.1221, 0.6753], ["O", "1a", 0.3972, 0.3601, 0.2027], ["O", "1a", 0.6274, 0.0283, 0.9502], ["O", "1a", 0.6835, 0.4853, 0.9075], ["O", "1a", 0.6868, 0.7713, 0.4363], ["O", "1a", 0.7097, 0.2631, 0.4541], ["O", "1a", 0.8182, 0.876, 0.6799], ["O", "1a", 0.8415, 0.3635, 0.6955], ["O", "1a", 0.8445, 0.6372, 0.2244], ["O", "1a", 0.9106, 0.1128, 0.1823]], "relaxed_in": "r²SCAN+U (U = 1.7 eV on Mn)", "starting_structure": "a calculated one from the Materials Project"}, "values": {"sites": {"Zn1": {"Vzz_1e21_V_per_m2": 8.05, "asymmetry": 0.61, "isotope": "67Zn", "quadrupole_coupling_size_MHz": 23.7, "highest_NQR_line_MHz": 6.7}, "Zn2": {"Vzz_1e21_V_per_m2": 4.67, "asymmetry": 0.83, "isotope": "67Zn", "quadrupole_coupling_size_MHz": 13.8, "highest_NQR_line_MHz": 3.75}, "Zn3": {"Vzz_1e21_V_per_m2": 7.56, "asymmetry": 0.5, "isotope": "67Zn", "quadrupole_coupling_size_MHz": 22.3, "highest_NQR_line_MHz": 6.4}, "Mn1": {"Vzz_1e21_V_per_m2": -2.6, "asymmetry": 0.91, "Vzz_axis": "at 81° to its shortest bond (to O)", "isotope": "55Mn", "quadrupole_coupling_size_MHz": 20.7, "highest_NQR_line_MHz": 5.57}, "Mn2": {"Vzz_1e21_V_per_m2": -3.04, "asymmetry": 0.63, "Vzz_axis": "at 83° to its shortest bond (to O)", "isotope": "55Mn", "quadrupole_coupling_size_MHz": 24.3, "highest_NQR_line_MHz": 6.83}, "Ta1": {"Vzz_1e21_V_per_m2": 12.9, "asymmetry": 0.59, "isotope": "181Ta", "quadrupole_coupling_size_MHz": 987, "highest_NQR_line_MHz": 204}, "Ta2": {"Vzz_1e21_V_per_m2": 17.6, "asymmetry": 0.95, "isotope": "181Ta", "quadrupole_coupling_size_MHz": 1346, "highest_NQR_line_MHz": 261}, "Ta3": {"Vzz_1e21_V_per_m2": 16.4, "asymmetry": 0.73, "isotope": "181Ta", "quadrupole_coupling_size_MHz": 1260, "highest_NQR_line_MHz": 255}, "Ta4": {"Vzz_1e21_V_per_m2": 26.0, "asymmetry": 0.75, "isotope": "181Ta", "quadrupole_coupling_size_MHz": 1996, "highest_NQR_line_MHz": 402}, "O1": {"Vzz_1e21_V_per_m2": -4.96, "asymmetry": 0.68, "isotope": "17O", "quadrupole_coupling_size_MHz": 3.07, "highest_NQR_line_MHz": 0.857}, "O2": {"Vzz_1e21_V_per_m2": 3.07, "asymmetry": 0.36, "isotope": "17O", "quadrupole_coupling_size_MHz": 1.9, "highest_NQR_line_MHz": 0.556}, "O3": {"Vzz_1e21_V_per_m2": -4.71, "asymmetry": 0.32, "isotope": "17O", "quadrupole_coupling_size_MHz": 2.92, "highest_NQR_line_MHz": 0.859}, "O4": {"Vzz_1e21_V_per_m2": -3.03, "asymmetry": 0.66, "isotope": "17O", "quadrupole_coupling_size_MHz": 1.88, "highest_NQR_line_MHz": 0.525}, "O5": {"Vzz_1e21_V_per_m2": 3.39, "asymmetry": 0.95, "isotope": "17O", "quadrupole_coupling_size_MHz": 2.1, "highest_NQR_line_MHz": 0.56}, "O6": {"Vzz_1e21_V_per_m2": 3.31, "asymmetry": 0.94, "isotope": "17O", "quadrupole_coupling_size_MHz": 2.05, "highest_NQR_line_MHz": 0.548}, "O7": {"Vzz_1e21_V_per_m2": -5.65, "asymmetry": 0.38, "isotope": "17O", "quadrupole_coupling_size_MHz": 3.5, "highest_NQR_line_MHz": 1.02}, "O8": {"Vzz_1e21_V_per_m2": -4.09, "asymmetry": 0.39, "isotope": "17O", "quadrupole_coupling_size_MHz": 2.53, "highest_NQR_line_MHz": 0.739}, "O9": {"Vzz_1e21_V_per_m2": -4.04, "asymmetry": 0.29, "isotope": "17O", "quadrupole_coupling_size_MHz": 2.5, "highest_NQR_line_MHz": 0.738}, "O10": {"Vzz_1e21_V_per_m2": -2.66, "asymmetry": 0.21, "isotope": "17O", "quadrupole_coupling_size_MHz": 1.65, "highest_NQR_line_MHz": 0.49}, "O11": {"Vzz_1e21_V_per_m2": 4.97, "asymmetry": 0.42, "isotope": "17O", "quadrupole_coupling_size_MHz": 3.08, "highest_NQR_line_MHz": 0.894}, "O12": {"Vzz_1e21_V_per_m2": 4.09, "asymmetry": 0.64, "isotope": "17O", "quadrupole_coupling_size_MHz": 2.53, "highest_NQR_line_MHz": 0.711}, "O13": {"Vzz_1e21_V_per_m2": 4.87, "asymmetry": 0.69, "isotope": "17O", "quadrupole_coupling_size_MHz": 3.02, "highest_NQR_line_MHz": 0.841}, "O14": {"Vzz_1e21_V_per_m2": 5.26, "asymmetry": 0.64, "isotope": "17O", "quadrupole_coupling_size_MHz": 3.25, "highest_NQR_line_MHz": 0.913}, "O15": {"Vzz_1e21_V_per_m2": -3.72, "asymmetry": 0.97, "isotope": "17O", "quadrupole_coupling_size_MHz": 2.3, "highest_NQR_line_MHz": 0.613}, "O16": {"Vzz_1e21_V_per_m2": 1.97, "asymmetry": 0.91, "isotope": "17O", "quadrupole_coupling_size_MHz": 1.22, "highest_NQR_line_MHz": 0.327}}}, "ground_state": {"method": "r²SCAN+U", "program": "dft", "energy_above_hull_meV_per_atom": 53, "magnetic_order": "ferrimagnetic"}, "notes_on_the_results": {"notes": ["By Löwdin's projections, Mn1's d orbitals hold 4.98 electrons, and dxy + dx²−y² − (dxz + dyz)/2 − dz² is −0.40, with z along the axis of Vzz; Mn2's d orbitals hold 4.98 electrons, and dxy + dx²−y² − (dxz + dyz)/2 − dz² is −0.40, with z along the axis of Vzz. These counts move charge from anions to cations, so they compare only between sites with like neighbours, and to about 0.03 electron. A positive imbalance makes Vzz more positive, but uneven p orbitals, which aren't counted, often outweigh it.", "Where the asymmetry is near 1, Vzz's sign and axis say little.", "The remaining notes are on the crystal's structure and ground state.", "Its opposed Mn moments are equal, as in an antiferromagnet, and it counts as ferrimagnetic only because no symmetry relates their sites.", "The electrons with a U may settle in several states, and this is the lowest that a search found in this cell."]}, "run_times": {"this_property": ["r²SCAN+U single point with electric field gradients (25 atoms, 160 k-points, spin-polarised): 1.9 min on 16 vCPUs (AMD EPYC).", "r²SCAN+U single point (25 atoms, 160 k-points, spin-polarised): 2.3 min on 16 vCPUs (AMD EPYC).", "Together these used 67 vCPU-minutes."]}}